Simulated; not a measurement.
{"formula": "BaCuCoF6", "space_group": "C2", "property": "refractive index and optical absorption", "method": {"name": "r²SCAN+U by independent particles, moved to HSE06's gap, without excitons, local fields, phonons or spin–orbit coupling", "program": "dft", "known_error": "We have no test on magnets, and in our tests on 54 other crystals with direct gaps over 1.2 eV, it missed the refractive index measured below the gap by 3% on average."}, "notes": ["The onsets share the error of HSE06's gap. In our tests on 44 magnetic insulators of 3d metals, HSE06 missed the measured gap, mostly an edge of absorption, by 0.7 eV on average, and was usually too wide.", "The remaining notes are on the crystal's structure and ground state.", "r²SCAN+U can choose the wrong magnetic order, or give one to a crystal that really has none."], "caution": "Some of these results are doubtful; see the notes after them.", "structure": {"cell": {"a": 5.585, "b": 8.995, "c": 5.589, "beta": 92.92}, "sites": [["Ba", "2a", 0, 0, 0], ["Cu", "2b", 0, 0.6809, 0.5], ["Co", "2b", 0, 0.3393, 0.5], ["F", "4c", 0.138, 0.5218, 0.688], ["F", "4c", 0.1752, 0.2085, 0.7382], ["F", "4c", 0.1843, 0.8271, 0.6789]], "relaxed_in": "r²SCAN+U (U = 2.3 eV on Co)", "starting_structure": "a calculated one from the Alexandria database"}, "values": {"refractive_index_at_long_wavelengths": 1.49, "electronic_permittivity": 2.22, "refractive_index_at_589_nm": 1.5, "refractive_index_at_589_nm_by_polarisation": {"at 34° from c": 1.48, "at 37° from a": 1.51, "along b": 1.52}, "birefringence_at_long_wavelengths": 0.035, "birefringence_at_589_nm": 0.04, "abbe_number": 48, "onset_of_direct_absorption_at_1_per_μm_eV": 3.56, "onset_above_band_gap_eV": 0.0, "onset_of_direct_absorption_at_10_per_μm_eV": 3.82, "direct_absorption_at_589_nm_per_μm": 0, "efficiency_of_an_ideal_solar_cell_0.5_μm_thick_by_direct_absorption_percent": 0.8}, "ground_state": {"method": "r²SCAN+U", "program": "dft", "energy_above_hull_meV_per_atom": 41, "magnetic_order": "antiferromagnetic"}, "notes_on_the_results": {"notes": ["Every transition is moved up by 1.96 eV, which makes the least direct gap 3.56 eV, as in HSE06. That is also its band gap.", "The transition across r²SCAN+U's least direct gap is forbidden or nearly so: its Kane energy 2|p|²/m is under 0.01 eV. No transition at that point up to 3.0 eV higher has a mean Kane energy of 1 eV.", "Some polarisation reaches 1 per μm at 3.56 eV, but from 4.82 to 5.41 eV none does, and only at 6.78 eV do they all. The first polarisation lies nearly perpendicular to the bc plane and the last at 31° from a, 40° apart. In between, the strongest absorption falls back to 0.00 per μm, at 3.98 eV.", "Up to 11 eV, the mean ε₂, smoothed, has 5 peaks, of which the lowest in energy and the most prominent are 0.31 at 3.7 eV, 0.70 at 7.1 eV, 0.71 at 8.5 eV and 1.3 at 10.2 eV.", "The mean indices, the absorption, its onsets and the efficiency are from n and k averaged over the three principal polarisations, whose permittivities are the eigenvalues of the complex tensor. The electronic permittivity is the mean of those eigenvalues in the static limit, and so needn't be the mean index squared.", "The shift exceeds the gap that it corrects, so the strength of the absorption near the edge is uncertain. Where that absorption is strong, the index is uncertain too, even at long wavelengths. In a magnet one shift for all transitions is crude, and those within an ion's own shell, which colour many such crystals, are missing.", "The remaining notes are on the crystal's structure and ground state.", "The crystal has moments on Cu, which has no U, and in our tests on such compounds the gap in r²SCAN+U was typically a third of HSE06's."]}, "run_times": {"this_property": ["HSE06 single point with band energies (18 atoms, 30 k-points, bands at 6 k-points, spin-polarised): 1.9 min on 16 vCPUs (AMD EPYC).", "r²SCAN+U single point with independent-particle optics, 2 runs (18 atoms, 180 k-points, spin-polarised): 2.3 min (1 k-point for the optics, 47 empty bands) and 30 min (79 empty bands) on 16 vCPUs (AMD EPYC).", "Together these used 9.2 vCPU-hours."]}}